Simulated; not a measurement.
{"property": "binding of a point defect to a dislocation", "host": "Si", "host_structure": "diamond-cubic", "dislocation": "perfect screw dislocation", "burgers_vector": "1/2⟨110⟩, 3.85 Å long", "line": "⟨110⟩", "form": "glide set, reconstructed with a double period, which in r²SCAN lies 0.08 eV/Å above the lowest form found", "defect": "Cu in place of Si", "series": ["Substitutes for Si, and its vacancy, at the perfect screw dislocation (glide set) in Si, by defect", "Cu in place of Si at the dislocations of Si, by dislocation", "Substitutional Cu at the perfect screw dislocation (glide set) in diamond-cubic elements, by host"], "definition": "The defect's energy in the perfect crystal less that at its best place found at the core, each over the same cell without it, so that a positive value means attraction. The defect is defined by the atoms added and removed, and may take any shape. The main value has the Fermi level at the middle of each method's own gap, and on each side the charge that HSE06 makes stable there, among those found. The cores' own bands keep their filling.", "cell": "A periodic cell of 576 atoms, 15.4 Å long along the line, has two straight dislocations of opposite sign. Each lies 19 Å from the nearest other, and the cell was strained to cancel its mean stress, except along the line. They were begun undissociated, and the cell is too small for widely split partials. One dislocation takes the defect.", "method": "Plane-wave PAW DFT in our DFT code, at 0 K, with no vibrations or spin–orbit coupling. Every run has a cutoff of 330 eV (the middle of its fade, and below the program's default for many elements) and Gaussian smearing of 0.01 eV. r²SCAN relaxed the structures, at its own lattice. The values in HSE06 and a dielectric-dependent r²SCAN hybrid (8.5% exact exchange, which is 1/ε∞ in r²SCAN) are single points on those. Each supercell's energy follows our DFT code's search for lower electronic states, magnetic ones included. The reference is a perfect supercell of 576 atoms with the same length along the line. Forces are under 0.02 eV/Å, at the k-point (¼, ¼, ¼). Charged cells have Kumagai and Oba's correction, with r²SCAN's static permittivity (a mean of 11.7), and the two cells are aligned by the potential at the atoms farthest from the cores. A charge counts only where our own test finds its carriers bound to the defect, and not spread through the cell or along a core. A carrier that only a hybrid's own relaxation would trap is missed.", "search": "At the core the learned potential PET-MAD made 63 relaxations, from unlike sites and from random leaps. At each charge of the main search another learned potential relaxed 43 starts. DFT relaxed 16 structures: the lowest of those and some sites picked for their strain or bonding, and at other charges its own lowest and some with a bond opened. The perfect crystal was searched likewise, with 8 in DFT.", "known_errors": "This kind of calculation missed its small check against measurements. In Si, r²SCAN binds neutral O 44% and neutral B 90% more strongly than measured, and neutral Au 53% more weakly, though measurements average over sites. A weaker check of sites, mostly against images of nitride alloys, passed with 9 of 10: in eight cases in GaN, AlN and diamond (four from one experiment) r²SCAN puts the solute on the observed side of the core, as its size alone would, and in GaN it picks the dislocation that gathers more Al, but not the one that gathers more Mg. Binding energies in other hosts, and the charge levels, are unchecked. In 15 repeats, a cell with 1.8 times the atoms changed r²SCAN's binding by 0.025 eV (3%) on average, and by up to 0.08 eV (20%) for a charged dopant in GaAs. In 5, a longer line changed it by 0.016 eV (1%) on average. In 29 random cases, two searches from different seeds, one twice as wide and neither with exchanges of atoms, gave main values within 0.05 eV in 25. For a vacancy and an interstitial in SiC they differed by 0.6 and 0.7 eV (19 and 66%). In 6 cases the energy at some charge differed by over 0.1 eV, so the other charges and the levels are less sure. On 67 bindings in 14 semiconductors, r²SCAN in VASP differed by 0.024 eV (2%) on average, and at most by 0.18 eV (43%), for Cu in InP. That leaves out five in which VASP ended in another spin state, and those in which it gave no value. In 58 tests of r²SCAN, PBEsol and RPBE on small cells, these settings gave forces within 0.5% of those at 600 eV with the default cores.", "charge": {"at_the_core": 0, "in_the_perfect_crystal": -1}, "binding_energy_eV": {"r²SCAN": 1.4, "HSE06": 1.6, "dielectric-dependent r²SCAN hybrid": 1.48}, "agreement": "All find attraction. They span 0.20 eV, or 13% of their mean size.", "by_charge": {"+3": {"r²SCAN at the core": "leaves holes in a band", "r²SCAN in the perfect crystal": "leaves holes in a band"}, "+1": {"r²SCAN at the core": "4 Si at 2.35–2.38 Å, 0.0 μB", "r²SCAN in the perfect crystal": "4 Si at 2.31–2.32 Å, 0.0 μB", "binding_eV": {"r²SCAN": 1.56, "HSE06": 1.92}}, "0": {"r²SCAN at the core": "4 Si at 2.33–2.38 Å, 1.0 μB", "r²SCAN in the perfect crystal": "4 Si at 2.30–2.31 Å, 1.0 μB", "binding_eV": {"r²SCAN": 1.49, "HSE06": 1.72}}, "−1": {"r²SCAN at the core": "4 Si at 2.30–2.36 Å, 0.0 μB", "r²SCAN in the perfect crystal": "4 Si at 2.28 Å, 0.0 μB", "binding_eV": {"r²SCAN": 1.4, "HSE06": 1.55}}, "−2": {"r²SCAN at the core": "not calculated", "r²SCAN in the perfect crystal": "4 Si at 2.26–2.27 Å, 1.0 μB"}, "−3": {"r²SCAN at the core": "not calculated", "r²SCAN in the perfect crystal": "4 Si at 2.24 Å, 0.0 μB, and metastable, as freeing carriers to a band gains 0.31 eV"}}, "charge_levels": {"about": "Transitions between the charges that count, in eV above the perfect crystal's valence edge, so with no shallow, hydrogen-like ones. HSE06 has only the charges that r²SCAN makes stable, or nearly so, in or near its gap, at the core or in the crystal. The core's are given only within the window in which the clean core stays neutral, as judged by the clean array's bands and by opening a bond to trap two carriers.", "r²SCAN": {"crystal's_gap": 0.77, "in_the_perfect_crystal": {"+1/0": 0.09, "0/−1": 0.3, "−1/−2": 0.74}, "window": [0.21, 0.57], "at_the_core": {"0/−1": 0.39}, "binding_eV_with_the_Fermi_level_at_the_window's_ends": [1.49, 1.4]}, "HSE06": {"crystal's_gap": 1.15, "in_the_perfect_crystal": {"+1/0": 0.17, "0/−1": 0.45, "−1/−2": 0.97}, "window": [0.22, 0.95], "at_the_core": {"+1/0": 0.36, "0/−1": 0.62}, "binding_eV_with_the_Fermi_level_at_the_window's_ends": [1.87, 1.55]}}, "by_place": {"about": "r²SCAN's binding at each unlike place that it relaxed, with the charge −1 there and in the perfect crystal.", "columns": ["x from the core's middle (Å)", "y", "the clean site's volume (% over the crystal's)", "nearest atoms", "binding (eV)"], "rows": [[-2.8, -0.4, 4.8, "4 Si at 2.30–2.36 Å", 1.4], [0.6, -2.7, 4.9, "4 Si at 2.30–2.36 Å", 1.39], [2.8, 2.6, 1.9, "4 Si at 2.28–2.36 Å", 1.21], [0.6, -0.6, 4.5, "4 Si at 2.27–2.43 Å", 0.97], [0.9, -0.6, 4.7, "4 Si at 2.28–2.39 Å", 0.96], [-4.1, 0.4, -3.7, "4 Si at 2.25–2.31 Å", 0.65], [-9.3, -9.8, 0.1, "4 Si at 2.27–2.28 Å", 0.04, "between the dislocations"]]}, "structures_in_r²SCAN": {"about": "Of the main states. Atoms are given in Å from the guest, with z along the line, and at the core y normal to {111}. The crystal's nearest neighbours are 2.36 Å apart. A Löwdin charge depends on its basis, and suits only a comparison of the two places.", "clean_core": {"period_ang": 7.7, "in_7.70_ang_of_line": {"rings_of_3_4_5_or_7_atoms": {"5": 4, "7": 8}, "atoms_without_their_four_usual_neighbours": {}}, "shortest_and_longest_bonds_ang": {"Si–Si": [2.29, 2.52]}, "least_and_greatest_bond_angle_deg": [92, 126]}, "at_the_core": {"ang_from_the_core's_middle": 2.8, "clean_site's_Voronoi_volume_percent_over_the_crystal's": 4.8, "clean_site's_neighbours": {"Si": 4}, "electron's_potential_energy_at_the_clean_site_over_the_far_atoms'_eV": -0.12, "nearest_atoms": "4 Si at 2.33–2.38 Å", "ang_off_its_site": 0.07, "host_atoms_that_moved_over_0.3_bonds": 0, "Lowdin_charge_e": 0.74, "moment_added_to_the_cell_muB": 1.0, "guest's_Hirshfeld_moment_muB": 0.1, "atoms": ["Cu 0.00 0.00 0.00", "Si -1.17 0.58 1.92", "Si -1.14 0.95 -1.81", "Si 1.90 0.90 -1.09", "Si 0.04 -2.20 0.89", "Si 1.16 -2.98 -1.01", "Si 3.46 -0.15 0.40", "Si -1.21 3.00 1.61", "Si -0.15 0.06 -3.71", "Si -3.34 0.04 -1.71", "Si -2.15 -3.09 0.61", "Si 0.03 -2.26 -3.12", "Si 2.07 3.20 -0.68", "Si -3.42 -0.03 2.11", "Si -0.19 -0.04 4.02", "Si -1.24 3.25 -2.22", "Si 1.98 0.94 -3.54", "Si 3.41 -2.38 -0.46", "Si 0.99 3.82 1.38"]}, "in_the_perfect_crystal": {"nearest_atoms": "4 Si at 2.28 Å", "ang_off_its_site": 0.01, "host_atoms_that_moved_over_0.3_bonds": 0, "Lowdin_charge_e": 0.78, "moment_added_to_the_cell_muB": 0.0, "charge_correction_eV": 0.07, "atoms": ["Cu 0.00 0.00 0.00", "Si -0.09 2.28 -0.15", "Si 1.20 -0.68 -1.82", "Si 1.04 -0.90 1.82", "Si -2.18 -0.68 0.14", "Si 1.13 -3.05 -1.88", "Si 3.26 -0.05 1.88", "Si -2.20 -3.05 0.05", "Si 2.15 3.09 -0.05", "Si -1.11 3.09 1.84", "Si -3.29 0.02 -1.84", "Si 0.00 -0.05 3.78", "Si 0.04 0.02 -3.78", "Si 1.13 -3.21 1.98", "Si 3.40 0.00 -1.97", "Si -3.41 0.00 1.98", "Si -1.14 3.21 -1.98"]}}, "run_times": ["r²SCAN relaxation of the host alone in the dipole's cell, with a search for lower electronic states, in our DFT code (576 atoms): 301 s on 32 vCPUs (AMD EPYC).", "a search of a defect's sites and shapes, with the learned potential PET-MAD, 2 runs (576 atoms): 158 to 173 s each on 16 vCPUs (Intel Xeon).", "r²SCAN relaxation of the defect in the dipole's cell, with a search for lower electronic states, in our DFT code, 16 runs (576 atoms): 37 to 72 s each on one H100.", "relaxations with a learned potential, and not DFT, 10 runs (576 atoms): 3 to 9 s each on one shared H100.", "HSE06 single point of the defect in the dipole's cell, with a search for lower electronic states, in our DFT code, 3 runs (576 atoms): 58 to 70 s each on one H100.", "HSE06 single point of the host alone in the dipole's cell, with a search for lower electronic states, in our DFT code (576 atoms): 44 s on one H200.", "r²SCAN relaxation of carriers that the clean core traps, in the dipole's cell, with a search for lower electronic states, in our DFT code, 2 runs (576 atoms): 362 to 719 s each on 32 vCPUs (AMD EPYC).", "dielectric-dependent r²SCAN hybrid single point of the defect in the dipole's cell, with a search for lower electronic states, in our DFT code (576 atoms): 73 s on one H100.", "dielectric-dependent r²SCAN hybrid single point of the host alone in the dipole's cell, with a search for lower electronic states, in our DFT code (576 atoms): 59 s on one H200.", "r²SCAN relaxation of the host alone in the perfect supercell, with a search for lower electronic states, in our DFT code (576 atoms): 321 s on 32 vCPUs (AMD EPYC).", "r²SCAN relaxation of the defect in the perfect supercell, with a search for lower electronic states, in our DFT code, 8 runs (576 atoms): 46 to 87 s each on one H100.", "HSE06 single point of the defect in the perfect supercell, with a search for lower electronic states, in our DFT code, 5 runs (576 atoms): 63 to 137 s each on one H100.", "HSE06 single point of the host alone in the perfect supercell, with a search for lower electronic states, in our DFT code (576 atoms): 47 s on one H100.", "dielectric-dependent r²SCAN hybrid single point of the defect in the perfect supercell, with a search for lower electronic states, in our DFT code (576 atoms): 117 s on one H100.", "dielectric-dependent r²SCAN hybrid single point of the host alone in the perfect supercell, with a search for lower electronic states, in our DFT code (576 atoms): 56 s on one H200."]}